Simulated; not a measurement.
{"material": "amorphous Si₅₅H₄₅ at 2.042 g/cm³", "family": "covalent amorphous films", "design": {"base": "Si", "second": "H", "second_percent": 45, "third": null, "third_percent": 0, "fourth": null, "fourth_percent": 0, "packing": 99}, "nominal_atomic_percent": {"H": 45.0, "Si": 55.0}, "method": "One cell of this glass, which learned potentials quenched from the melt and DFT then relaxed. One cell's values scatter about the glass's. Springs hindered gas molecules from forming while it was hot, and where there is Si they also hinder any O from bonding to C or H. The density is an input. So fast a quench leaves far more dangling bonds than a real film has, and the composition may really crystallise or unmix. VASP then calculated the cells in r²SCAN+rVV10 at one k-point, without spin. A cell counts as relaxed if no force is over 0.15 eV/Å. A learned potential proposes how the ions follow a strain or a field, and directions in which it slides are pinned. That can leave one cell's modulus a fifth too high. The moduli are Voigt's averages, an upper bound. Neighbours are counted within 0.4 Å of the sum of their covalent radii but not across four-membered rings, and their means are over the atoms other than hydrogen. The mean bond length averages each kind of bond's median, and leaves out bonds to hydrogen. The formation energy is from the elements' crystals and molecules, whose runs had their own cutoff and k-meshes, with no correction. The electrons' responses are plain r²SCAN's. The spectrum is of independent electrons on a finer mesh, with the empty bands raised by HSE06's shift. The index is at 633 nm, from ε∞ in a finite field, with that spectrum's dispersion. A defect's absorption can pull a cell's index below √ε∞.", "check_against_measurements": {"summary": "Against measurements on deposited films, at their measured densities, this method's mean error, and its root-mean-square error in a change, were: Young's modulus 15% high and 31% (9 cases, and 4 with no value); index 31% high and 76% (10 cases, and 7 with no value); dielectric constant κ 4% low and 23% (13 cases, and 1 with no value). Over amorphous materials of all sorts, they were 1% high and 2% for 50 bond lengths, and 1% high and 13% for 53 coordination numbers. The index did no better than predicting no change. No formation energy or thermal conductivity was compared.", "properties": {"Young's modulus": {"bar": "missed, with an error in a change of 31%, against a bar of 22% and 143% for predicting no change", "least_change_taken_as_resolved": "37%"}, "dielectric constant κ": {"bar": "missed, with an error in a change of 23%, against a bar of 15% and 40% for predicting no change", "least_change_taken_as_resolved": "27%"}, "mean bond length": {"bar": "missed, with an error in a change of 2.7% among films, against a bar of 2% and 22% for predicting no change", "least_change_taken_as_resolved": "4%"}, "mean coordination number": {"bar": "missed, with an error in a change of 13% (15% among films), against a bar of 10% and 69% for predicting no change", "least_change_taken_as_resolved": "17%"}}, "failed": {"refractive index": "an error in a change of 76%, against a bar of 3.5% and 18% for predicting no change"}}, "atoms_in_the_cell": {"H": 66, "Si": 81}, "density_g_per_cm3": 2.042, "youngs_modulus_gpa": 67.586, "mean_coordination": 3.988, "mean_bond_length_angstrom": 2.314, "formation_energy_ev_per_atom": 0.201, "pressure_gpa": 5.837, "static_dielectric_constant": 11.5, "refractive_index": 3.284, "bulk_modulus_gpa": 58.651, "shear_modulus_gpa": 25.837, "electronic_dielectric_constant": 9.142, "hse06_gap_between_levels_at_gamma_ev": 0.74, "failures": [], "structure_from_the_learned_potential": {"cubic_cell_side_angstrom": 12.394, "positions_angstrom": {"H": [[8.389, 4.387, 0.735], [5.263, 2.451, 6.536], [8.804, 4.141, 6.852], [12.077, 1.254, 8.969], [3.727, 9.9, 1.173], [8.341, 8.73, 7.498], [2.01, 11.174, 2.891], [0.6, 0.112, 7.449], [2.946, 9.893, 4.307], [3.248, 1.869, 2.885], [3.112, 12.033, 0.934], [11.521, 7.361, 8.163], [6.701, 1.92, 5.243], [7.048, 3.891, 4.575], [4.516, 9.112, 11.405], [9.521, 6.174, 7.944], [0.534, 3.1, 0.023], [11.653, 5.255, 8.692], [3.405, 0.428, 9.085], [1.609, 5.093, 9.105], [1.466, 1.322, 3.887], [4.583, 6.695, 11.252], [8.742, 6.095, 1.726], [9.474, 1.03, 0.406], [12.252, 11.435, 3.165], [10.735, 3.974, 11.848], [0.933, 0.308, 1.446], [3.729, 2.247, 8.259], [1.136, 6.707, 7.712], [1.431, 2.875, 10.593], [0.013, 1.827, 11.085], [8.474, 1.821, 6.779], [6.613, 8.203, 10.802], [10.159, 5.974, 10.812], [4.505, 7.895, 9.414], [11.088, 11.611, 7.014], [3.692, 12.029, 3.182], [6.064, 9.895, 9.59], [11.995, 9.772, 0.207], [3.906, 10.671, 9.291], [1.05, 2.43, 2.158], [7.8, 1.194, 11.494], [2.48, 5.089, 0.197], [1.483, 3.926, 7.108], [5.291, 11.931, 2.082], [4.609, 1.198, 0.572], [6.201, 3.184, 0.697], [2.657, 7.48, 11.143], [10.869, 3.271, 10.09], [8.205, 3.298, 11.737], [3.798, 11.765, 7.308], [4.896, 3.006, 4.082], [8.376, 9.597, 9.68], [8.3, 8.696, 11.771], [10.467, 2.067, 6.163], [0.1, 4.482, 10.743], [6.763, 3.494, 7.367], [5.585, 1.763, 11.18], [4.635, 4.549, 4.901], [6.605, 7.864, 8.799], [1.828, 8.859, 9.546], [1.799, 1.863, 8.249], [4.227, 12.066, 11.186], [8.198, 6.673, 9.807], [2.345, 6.956, 9.37], [10.006, 2.857, 7.962]], "Si": [[2.65, 4.095, 6.202], [3.826, 2.229, 6.783], [8.073, 10.866, 1.836], [1.079, 11.963, 6.155], [4.219, 3.871, 9.708], [5.352, 4.401, 0.697], [2.484, 8.683, 3.576], [10.727, 0.294, 0.778], [0.403, 2.328, 8.243], [5.848, 1.878, 4.036], [0.317, 4.408, 9.287], [9.624, 8.509, 0.011], [8.778, 8.351, 3.85], [0.17, 6.332, 0.334], [9.368, 9.487, 8.582], [6.858, 9.312, 3.066], [0.195, 1.007, 4.566], [1.178, 9.759, 6.744], [10.171, 10.463, 1.06], [11.296, 8.356, 9.236], [5.955, 2.326, 9.846], [4.772, 5.988, 4.551], [7.934, 12.347, 10.684], [5.784, 0.385, 0.972], [9.926, 11.624, 7.939], [1.835, 11.526, 1.478], [3.182, 8.526, 6.633], [1.16, 11.362, 10.633], [5.22, 9.686, 6.682], [5.922, 8.966, 11.854], [11.927, 0.452, 11.253], [6.749, 8.173, 7.365], [3.162, 3.804, 0.526], [10.078, 0.304, 9.928], [11.266, 10.336, 3.07], [8.127, 0.415, 7.096], [11.876, 2.559, 6.143], [10.883, 3.343, 2.385], [11.906, 8.564, 5.71], [2.812, 2.569, 11.012], [11.724, 6.788, 2.426], [0.21, 8.574, 3.499], [6.573, 6.414, 5.978], [2.658, 6.857, 4.942], [7.931, 3.441, 10.298], [4.063, 5.131, 7.795], [6.545, 0.33, 8.81], [3.072, 0.304, 10.513], [7.264, 1.723, 2.217], [11.973, 4.892, 3.693], [4.618, 12.313, 4.279], [6.08, 10.614, 4.773], [1.082, 9.893, 0.025], [8.7, 0.245, 3.267], [8.628, 3.611, 1.963], [10.007, 9.924, 4.993], [5.263, 10.785, 8.708], [10.995, 7.151, 11.183], [1.907, 4.675, 4.032], [6.367, 4.901, 7.645], [2.376, 2.999, 2.488], [10.901, 1.095, 2.96], [5.826, 5.785, 2.476], [7.644, 4.837, 3.59], [11.871, 4.048, 0.392], [3.597, 8.472, 1.602], [9.583, 5.387, 6.693], [2.021, 7.745, 0.05], [8.574, 6.392, 4.938], [5.361, 5.449, 11.049], [0.768, 9.754, 9.025], [9.544, 7.318, 1.961], [5.822, 7.907, 1.569], [9.796, 2.543, 9.382], [7.249, 5.538, 9.719], [6.864, 11.084, 12.255], [3.291, 0.139, 6.139], [3.51, 7.253, 8.529], [8.171, 11.514, 5.216], [11.643, 4.84, 5.926], [0.644, 6.609, 6.32]]}}, "structure_relaxed_by_dft": {"cubic_cell_side_angstrom": 12.394, "positions_angstrom": {"H": [[8.404, 4.435, 0.743], [5.311, 2.339, 6.539], [8.813, 4.086, 6.705], [12.07, 1.324, 8.996], [3.748, 9.915, 1.136], [8.4, 8.779, 7.383], [1.93, 11.317, 2.92], [0.595, 0.1, 7.527], [2.969, 10.01, 4.293], [3.185, 1.614, 2.83], [3.145, 12.016, 0.932], [11.355, 7.465, 8.027], [6.665, 1.966, 5.173], [7.029, 3.939, 4.614], [4.507, 9.112, 11.402], [9.511, 6.039, 7.97], [0.565, 3.122, 0.036], [11.674, 5.282, 8.656], [3.329, 0.4, 9.038], [1.649, 5.156, 9.183], [1.48, 1.317, 4.003], [4.546, 6.697, 11.349], [8.794, 6.099, 1.761], [9.51, 1.07, 0.401], [12.199, 11.492, 3.104], [10.728, 3.985, 11.818], [0.928, 0.338, 1.276], [3.752, 2.16, 8.277], [1.127, 6.78, 7.753], [1.4, 2.9, 10.606], [0.02, 1.797, 11.117], [8.426, 1.894, 6.751], [6.643, 8.225, 10.79], [10.108, 5.943, 10.791], [4.713, 7.779, 9.377], [11.021, 11.641, 6.937], [3.732, 11.891, 3.13], [6.084, 9.938, 9.659], [12.013, 9.744, 0.188], [3.896, 10.685, 9.289], [0.975, 2.247, 2.112], [7.828, 1.216, 11.515], [2.46, 4.974, 0.33], [1.513, 3.815, 7.088], [5.352, 11.929, 2.092], [4.594, 1.19, 0.576], [6.239, 3.201, 0.69], [2.734, 7.573, 11.146], [10.887, 3.267, 10.079], [8.221, 3.3, 11.779], [3.843, 11.635, 7.165], [4.842, 3.039, 3.961], [8.227, 9.7, 9.609], [8.284, 8.651, 11.808], [10.449, 2.062, 6.215], [0.047, 4.466, 10.709], [6.777, 3.521, 7.37], [5.591, 1.767, 11.229], [4.674, 4.57, 4.996], [6.773, 7.938, 8.813], [1.605, 8.678, 9.578], [1.832, 1.831, 8.306], [4.218, 12.082, 11.163], [8.159, 6.677, 9.857], [2.449, 7.003, 9.48], [9.932, 2.862, 7.96]], "Si": [[2.681, 4.013, 6.174], [3.869, 2.165, 6.805], [8.066, 10.871, 1.851], [1.032, 11.971, 6.204], [4.192, 3.878, 9.741], [5.312, 4.361, 0.735], [2.53, 8.756, 3.608], [10.724, 0.257, 0.757], [0.456, 2.352, 8.257], [5.805, 1.909, 3.967], [0.351, 4.452, 9.265], [9.629, 8.477, 0.005], [8.8, 8.352, 3.851], [0.186, 6.339, 0.274], [9.259, 9.572, 8.547], [6.86, 9.301, 3.086], [0.163, 1.005, 4.598], [1.183, 9.765, 6.769], [10.145, 10.431, 1.059], [11.168, 8.374, 9.19], [5.944, 2.354, 9.899], [4.693, 5.991, 4.535], [7.94, 12.369, 10.699], [5.792, 0.39, 0.958], [9.873, 11.703, 7.877], [1.836, 11.575, 1.472], [3.242, 8.602, 6.747], [1.169, 11.313, 10.629], [5.254, 9.779, 6.729], [5.92, 8.959, 11.851], [11.932, 0.414, 11.238], [6.761, 8.197, 7.362], [3.138, 3.665, 0.61], [10.079, 0.303, 9.913], [11.279, 10.332, 3.045], [8.056, 0.491, 7.067], [11.867, 2.545, 6.181], [10.907, 3.362, 2.38], [11.955, 8.535, 5.673], [2.776, 2.565, 11.013], [11.809, 6.777, 2.411], [0.264, 8.606, 3.467], [6.528, 6.443, 5.992], [2.719, 7.013, 5.077], [7.926, 3.453, 10.343], [4.02, 5.099, 7.796], [6.533, 0.372, 8.842], [3.05, 0.304, 10.484], [7.262, 1.753, 2.179], [12.11, 4.865, 3.667], [4.592, 12.329, 4.232], [6.085, 10.645, 4.779], [1.1, 9.89, 0.064], [8.703, 0.276, 3.25], [8.644, 3.641, 1.968], [10.041, 9.94, 4.975], [5.28, 10.819, 8.768], [10.964, 7.119, 11.13], [2.081, 4.597, 3.945], [6.34, 4.917, 7.662], [2.303, 2.77, 2.525], [10.927, 1.088, 2.923], [5.796, 5.787, 2.488], [7.632, 4.854, 3.599], [11.87, 4.055, 0.365], [3.601, 8.501, 1.617], [9.604, 5.341, 6.657], [2.054, 7.751, 0.046], [8.551, 6.416, 4.968], [5.312, 5.45, 11.1], [0.683, 9.71, 9.029], [9.612, 7.317, 1.983], [5.824, 7.909, 1.572], [9.786, 2.563, 9.393], [7.203, 5.545, 9.761], [6.869, 11.078, 12.251], [3.258, 0.111, 6.102], [3.584, 7.241, 8.57], [8.186, 11.544, 5.208], [11.692, 4.831, 5.898], [0.696, 6.589, 6.341]]}}, "run_times": ["melt and quenches on learned NEPs in LAMMPS, and an anneal on PET-MAD-S 1.6, 6 runs (146 to 147 atoms): 3,704 to 7,616 s each on 4 vCPUs (AMD EPYC, Intel Xeon).", "r²SCAN+rVV10 relaxation in VASP, 6 runs (146 to 147 atoms): 294 to 981 s each on 16 vCPUs (AMD EPYC, Intel Xeon).", "r²SCAN response to a field in VASP, 3 runs (146 to 147 atoms): 892 to 1,411 s each on 16 vCPUs (AMD EPYC).", "r²SCAN+rVV10 force constants in VASP, 3 runs (146 to 147 atoms): 467 to 565 s each on 16 vCPUs (AMD EPYC, Intel Xeon).", "r²SCAN+rVV10 elastic constants in VASP, 6 runs (146 to 147 atoms): 502 to 735 s each on 16 vCPUs (AMD EPYC, Intel Xeon).", "HSE06 levels in VASP, 4 runs (146 to 147 atoms): 49 to 101 s each on 16 vCPUs (AMD EPYC, Intel Xeon).", "r²SCAN optical spectrum in VASP, 4 runs (146 to 147 atoms): 211 to 523 s each on 16 vCPUs (AMD EPYC, Intel Xeon).", "r²SCAN response to a field in VASP, with no result: 54 s on 16 vCPUs (AMD EPYC)."]}